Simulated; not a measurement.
{"formula": "CaF2", "space_group": "Fm-3m", "property": "a dopant's or impurity's charge states, levels and formation energy", "of": {"defect": "Mo on Ca's site"}, "series": ["Guests on Ca's site in CaF2 (Fm-3m)", "Mo on Ca's site in different crystals"], "results": {"r²SCAN": {"method": {"name": "r²SCAN supercell at one k-point, searched from several starting structures in PBEsol, corrected for its size, and set against HSE06's band edges", "program": "VASP 6.6.1 for the supercells and the alignment of the band edges, and our DFT code for the host's permittivities, gap in HSE06 and competing phases, with our own scripts for the search, the relaxations and the size correction", "known_error": "As it's run here, against 33 measured levels of 4d and 5d metals on a site (21 in Si or Ge), this method was 0.18 eV off on average, or 14% of the gap (35% at worst), and mostly too high, where guessing mid-gap is 26% off. Any that it didn't find in the gap (5) count as at its edge. That passed our mark. The tests of the method as it's run here weren't blind: the calculation, and our rules for which values count, were refined after results on those cases had been seen, though nothing was fitted to them. Formation energies were checked only for 8 interstitial 3d metals in Si, and were 0.43 eV (16%) from measured ones on average, and mostly too low.", "formation_energies": "They are VASP's, and aren't shifted to our DFT code's, since no repeat in that code gave one. Only one of the host's elements is set by our DFT code's formation energy of the host. VASP's PAW files here are lighter, and on 247 binary compounds such files' formation energies differed from our DFT code's by 2% on average, but by up to 0.6 eV an ion in oxides."}, "values": {"stable_charges": null, "transition_levels": null, "formation_energy_with_fermi_level_at_valence_band_top_eV": null, "formation_energy_with_fermi_level_in_mid_gap_eV": null}}, "HSE06": {"method": {"name": "HSE06 supercell at one k-point, with the atoms relaxed from where r²SCAN left them after a search in PBEsol, and corrected for its size", "program": "Our DFT code, after the semilocal runs in VASP 6.6.1, with our own scripts for the search, the relaxations and the size correction", "known_error": "As it's run here, against 33 measured levels of 4d and 5d metals on a site (21 in Si or Ge), this method was 0.12 eV off on average, or 10% of the gap (32% at worst), and mostly too high, where guessing mid-gap is 26% off. Any that it didn't find in the gap (6) count as at its edge. That passed our mark. The tests of the method as it's run here weren't blind: the calculation, and our rules for which values count, were refined after results on those cases had been seen, though nothing was fitted to them."}, "values": {"stable_charges": null, "transition_levels": null}}, "DD-RSH-CAM": {"method": {"name": "DD-RSH-CAM supercell at one k-point, with the atoms relaxed from where r²SCAN left them after a search in PBEsol, and corrected for its size", "program": "Our DFT code, after the semilocal runs in VASP 6.6.1, with our own scripts for the search, the relaxations and the size correction", "known_error": "As it's run here, against 31 measured levels of 4d and 5d metals on a site (21 in Si or Ge), this method was 0.17 eV off on average, or 13% of the gap (32% at worst), and mostly too high, where guessing mid-gap is 25% off. Any that it didn't find in the gap (6) count as at its edge. That passed our mark. It gave no value for 2 more. The tests of the method as it's run here weren't blind: the calculation, and our rules for which values count, were refined after results on those cases had been seen, though nothing was fitted to them."}, "values": {"stable_charges": null, "transition_levels": null}}}, "explaining_quantities": {"about": "These are for the first supercell, and the charges that came out stable, except those whose energy is only an estimate. Each functional relaxes from the last one's structure, and stops once it's predicted to gain under 8 meV more (16 in r²SCAN, after its first step), so distances may be a few hundredths of an Å off its own minimum, or still the last one's. One k-point can split bonds that should be equal, by as much as 6% for a soft centre in a narrow gap, and so a splitting of that size doesn't show a real distortion. A guest's move off its site may be false too. Orbitals are Kohn–Sham ones at the supercell's one k-point, which misses the band edges, and count from that functional's own valence-band top with no correction for the cell's charge, so they aren't transition levels. The nearest atoms needn't all be bonded.", "host_band_edges_on_r²SCAN's_structure_with_the_mean_potentials_aligned": {"r²SCAN": {"valence_band_top_eV": 0.0, "conduction_band_bottom_eV": 8.04}, "HSE06": {"valence_band_top_eV": -1.04, "conduction_band_bottom_eV": 8.41}}, "r²SCAN": {"moments_and_shares": "within VASP's atomic spheres", "nearest_atoms_of_the_replaced_atom_Å": {"F": [2.35, 2.35, 2.35, 2.35, 2.35, 2.35, 2.35, 2.35]}, "by_charge": {"+4": {"is_settled": false, "nearest_atoms_Å": {"F": [1.9, 1.91, 1.91, 1.92, 1.97, 1.97, 1.97, 1.97]}, "guest_off_its_site_Å": 0.04, "largest_move_of_a_host_atom_Å": 0.87, "the_cell's_moment_μB": 0, "highest_filled_orbital": {"eV": -0.24, "percent_on_the_guest": 0}, "lowest_empty_orbital": {"eV": 1.59, "percent_on_the_guest": 77}}, "+3": {"is_settled": false, "nearest_atoms_Å": {"F": [1.98, 1.98, 1.98, 1.98, 2.0, 2.0, 2.0, 2.0]}, "guest_off_its_site_Å": 0.03, "largest_move_of_a_host_atom_Å": 0.75, "the_cell's_moment_μB": 1, "moment_on_the_guest_μB": 0.89, "highest_filled_orbital": {"eV": 1.7, "percent_on_the_guest": 79}, "lowest_empty_orbital": {"eV": 3.68, "percent_on_the_guest": 75}}, "+2": {"is_settled": false, "nearest_atoms_Å": {"F": [2.1, 2.1, 2.1, 2.1, 2.1, 2.1, 2.1, 2.1]}, "guest_off_its_site_Å": 0.0, "largest_move_of_a_host_atom_Å": 0.26, "the_cell's_moment_μB": 2, "moment_on_the_guest_μB": 1.81, "highest_filled_orbital": {"eV": 1.78, "percent_on_the_guest": 83}, "lowest_empty_orbital": {"eV": 4.73, "percent_on_the_guest": 90}}, "+1": {"is_settled": false, "nearest_atoms_Å": {"F": [2.11, 2.12, 2.12, 2.12, 2.12, 2.12, 2.63, 2.64]}, "guest_off_its_site_Å": 0.0, "largest_move_of_a_host_atom_Å": 0.29, "the_cell's_moment_μB": 3, "moment_on_the_guest_μB": 2.68, "highest_filled_orbital": {"eV": 3.57, "percent_on_the_guest": 85}, "lowest_empty_orbital": {"eV": 6.28, "percent_on_the_guest": 92}}, "0": {"is_settled": false, "nearest_atoms_Å": {"F": [2.18, 2.18, 2.19, 2.19, 2.62, 2.62, 2.62, 2.63]}, "guest_off_its_site_Å": 0.0, "largest_move_of_a_host_atom_Å": 0.27, "the_cell's_moment_μB": 4, "moment_on_the_guest_μB": 3.5, "highest_filled_orbital": {"eV": 5.18, "percent_on_the_guest": 87}, "lowest_empty_orbital": {"eV": 7.14, "percent_on_the_guest": 84}}, "-1": {"is_settled": false, "nearest_atoms_Å": {"F": [2.11, 2.11, 2.11, 2.11], "Ca": [3.22, 3.23, 3.25, 3.25]}, "guest_off_its_site_Å": 1.01, "largest_move_of_a_host_atom_Å": 0.23, "the_cell's_moment_μB": 3, "moment_on_the_guest_μB": 2.67, "highest_filled_orbital": {"eV": 6.23, "percent_on_the_guest": 84}, "lowest_empty_orbital": {"eV": 7.78, "percent_on_the_guest": 87}}, "-3": {"is_settled": false, "nearest_atoms_Å": {"F": [2.55, 2.56, 2.77, 2.8, 2.89, 2.92], "Ca": [3.3, 3.46]}, "guest_off_its_site_Å": 0.56, "largest_move_of_a_host_atom_Å": 1.81, "the_cell's_moment_μB": 5, "moment_on_the_guest_μB": 4.03, "highest_filled_orbital": {"eV": 6.14, "percent_on_the_guest": 52}, "lowest_empty_orbital": {"eV": 7.6, "percent_on_the_guest": 64}}}}, "HSE06": {"moments_and_shares": "Hirshfeld's and Voronoi's, in our DFT code", "nearest_atoms_of_the_replaced_atom_Å": {"F": [2.35, 2.35, 2.35, 2.35, 2.35, 2.35, 2.35, 2.35]}, "by_charge": {"+4": {"is_settled": false, "nearest_atoms_Å": {"F": [1.88, 1.89, 1.89, 1.89, 1.95, 1.95, 1.96, 1.96]}, "guest_off_its_site_Å": 0.03, "largest_move_of_a_host_atom_Å": 0.87, "the_cell's_moment_μB": 0, "highest_filled_orbital": {"eV": -0.24, "percent_on_the_guest": 0}, "lowest_empty_orbital": {"eV": 3.26, "percent_on_the_guest": 66}}, "+3": {"is_settled": false, "nearest_atoms_Å": {"F": [1.97, 1.97, 1.97, 1.97, 1.99, 1.99, 1.99, 1.99]}, "guest_off_its_site_Å": 0.02, "largest_move_of_a_host_atom_Å": 0.75, "the_cell's_moment_μB": 1, "moment_on_the_guest_μB": 0.84, "highest_filled_orbital": {"eV": 2.0, "percent_on_the_guest": 66}, "lowest_empty_orbital": {"eV": 5.78, "percent_on_the_guest": 64}}, "+2": {"is_settled": false, "nearest_atoms_Å": {"F": [2.07, 2.08, 2.08, 2.08, 2.08, 2.08, 2.08, 2.08]}, "guest_off_its_site_Å": 0.0, "largest_move_of_a_host_atom_Å": 0.28, "the_cell's_moment_μB": 2, "moment_on_the_guest_μB": 1.72, "highest_filled_orbital": {"eV": 2.16, "percent_on_the_guest": 71}, "lowest_empty_orbital": {"eV": 6.67, "percent_on_the_guest": 76}}, "+1": {"is_settled": false, "nearest_atoms_Å": {"F": [2.09, 2.09, 2.1, 2.1, 2.1, 2.1, 2.64, 2.65]}, "guest_off_its_site_Å": 0.0, "largest_move_of_a_host_atom_Å": 0.3, "the_cell's_moment_μB": 3, "moment_on_the_guest_μB": 2.58, "highest_filled_orbital": {"eV": 3.93, "percent_on_the_guest": 74}, "lowest_empty_orbital": {"eV": 8.18, "percent_on_the_guest": 76}}, "0": {"is_settled": false, "nearest_atoms_Å": {"F": [2.17, 2.17, 2.17, 2.17, 2.61, 2.61, 2.62, 2.62]}, "guest_off_its_site_Å": 0.0, "largest_move_of_a_host_atom_Å": 0.27, "the_cell's_moment_μB": 4, "moment_on_the_guest_μB": 3.46, "highest_filled_orbital": {"eV": 5.54, "percent_on_the_guest": 75}, "lowest_empty_orbital": {"eV": 9.2, "percent_on_the_guest": 69}}, "-1": {"is_settled": false, "nearest_atoms_Å": {"F": [2.08, 2.08, 2.09, 2.09], "Ca": [3.21, 3.21, 3.23, 3.23]}, "guest_off_its_site_Å": 1.05, "largest_move_of_a_host_atom_Å": 0.23, "the_cell's_moment_μB": 3, "moment_on_the_guest_μB": 2.64, "highest_filled_orbital": {"eV": 6.99, "percent_on_the_guest": 62}, "lowest_empty_orbital": {"eV": 9.62, "percent_on_the_guest": 67}}, "-3": {"is_settled": false, "nearest_atoms_Å": {"F": [2.59, 2.61, 2.77, 2.78, 2.91, 2.95], "Ca": [3.32, 3.48]}, "guest_off_its_site_Å": 0.55, "largest_move_of_a_host_atom_Å": 1.79, "the_cell's_moment_μB": 5, "moment_on_the_guest_μB": 4.29, "highest_filled_orbital": {"eV": 7.05, "percent_on_the_guest": 37}, "lowest_empty_orbital": {"eV": 9.15, "percent_on_the_guest": 40}}}}, "DD-RSH-CAM": {"moments_and_shares": "Hirshfeld's and Voronoi's, in our DFT code", "nearest_atoms_of_the_replaced_atom_Å": {"F": [2.35, 2.35, 2.35, 2.35, 2.35, 2.35, 2.35, 2.35]}, "by_charge": {"+4": {"is_settled": false, "nearest_atoms_Å": {"F": [1.85, 1.86, 1.86, 1.87, 1.92, 1.92, 1.93, 1.93]}, "guest_off_its_site_Å": 0.02, "largest_move_of_a_host_atom_Å": 0.87, "the_cell's_moment_μB": 0, "highest_filled_orbital": {"eV": -0.23, "percent_on_the_guest": 0}, "lowest_empty_orbital": {"eV": 7.36, "percent_on_the_guest": 68}}, "+3": {"is_settled": false, "nearest_atoms_Å": {"F": [1.94, 1.94, 1.94, 1.94, 1.96, 1.96, 1.96, 1.96]}, "guest_off_its_site_Å": 0.02, "largest_move_of_a_host_atom_Å": 0.78, "the_cell's_moment_μB": 1, "highest_filled_orbital": {"eV": 2.01, "percent_on_the_guest": 66}, "lowest_empty_orbital": {"eV": 10.13, "percent_on_the_guest": 64}}, "+2": {"is_settled": false, "nearest_atoms_Å": {"F": [2.06, 2.06, 2.06, 2.06, 2.06, 2.06, 2.06, 2.06]}, "guest_off_its_site_Å": 0.0, "largest_move_of_a_host_atom_Å": 0.3, "the_cell's_moment_μB": 2, "moment_on_the_guest_μB": 1.75, "highest_filled_orbital": {"eV": 2.23, "percent_on_the_guest": 72}, "lowest_empty_orbital": {"eV": 11.26, "percent_on_the_guest": 75}}, "+1": {"is_settled": false, "nearest_atoms_Å": {"F": [2.08, 2.08, 2.08, 2.08, 2.08, 2.08, 2.67, 2.67]}, "guest_off_its_site_Å": 0.0, "largest_move_of_a_host_atom_Å": 0.32, "the_cell's_moment_μB": 3, "moment_on_the_guest_μB": 2.62, "highest_filled_orbital": {"eV": 4.24, "percent_on_the_guest": 76}, "lowest_empty_orbital": {"eV": 12.91, "percent_on_the_guest": 73}}, "0": {"is_settled": false, "nearest_atoms_Å": {"F": [2.16, 2.16, 2.16, 2.16, 2.62, 2.62, 2.62, 2.62]}, "guest_off_its_site_Å": 0.0, "largest_move_of_a_host_atom_Å": 0.27, "the_cell's_moment_μB": 4, "moment_on_the_guest_μB": 3.51, "highest_filled_orbital": {"eV": 6.24, "percent_on_the_guest": 78}, "lowest_empty_orbital": {"eV": 13.78, "percent_on_the_guest": 5}}, "-1": {"is_settled": false, "nearest_atoms_Å": {"F": [2.08, 2.08, 2.08, 2.08], "Ca": [3.22, 3.23, 3.25, 3.25]}, "guest_off_its_site_Å": 1.04, "largest_move_of_a_host_atom_Å": 0.29, "the_cell's_moment_μB": 3, "moment_on_the_guest_μB": 2.75, "highest_filled_orbital": {"eV": 8.76, "percent_on_the_guest": 61}, "lowest_empty_orbital": {"eV": 13.9, "percent_on_the_guest": 7}}, "-3": {"is_settled": false, "nearest_atoms_Å": {"F": [2.64, 2.65, 2.83, 2.84, 2.85, 2.89], "Ca": [3.4, 3.53]}, "guest_off_its_site_Å": 0.46, "largest_move_of_a_host_atom_Å": 1.75, "the_cell's_moment_μB": 5, "moment_on_the_guest_μB": 4.41, "highest_filled_orbital": {"eV": 8.97, "percent_on_the_guest": 36}, "lowest_empty_orbital": {"eV": 13.15, "percent_on_the_guest": 20}}, "-4": {"is_settled": false, "nearest_atoms_Å": {"F": [2.65, 2.77, 2.79, 2.98, 3.02, 3.1], "Ca": [3.22, 3.41]}, "guest_off_its_site_Å": 0.62, "largest_move_of_a_host_atom_Å": 2.05, "the_cell's_moment_μB": 4, "moment_on_the_guest_μB": 4.02, "highest_filled_orbital": {"eV": 9.77, "percent_on_the_guest": 32}, "lowest_empty_orbital": {"eV": 13.36, "percent_on_the_guest": 18}}}}}, "structure": {"host": {"relaxed_in": "r²SCAN", "relaxed_by": "our DFT code", "cell": {"a": 5.438}, "sites": [["Ca", "4a", 0, 0, 0], ["F", "8c", 0.25, 0.25, 0.25]], "starting_structure": "a measured one from the Crystallography Open Database"}, "defect_in_r²SCAN": {"supercell_vectors_Å": [[-2.719, 5.438, 8.157], [8.157, 5.438, 2.719], [-8.157, 5.438, -2.719]], "the_16_nearest_atoms_from_the_guest_by_charge_Å": {"+4, not settled": [["F", 1.3, -0.59, 1.27], ["F", 1.45, 0.63, -1.06], ["F", -1.46, 0.69, 1.02], ["F", -1.3, -0.74, -1.2], ["F", -0.73, 1.48, -1.06], ["F", 0.68, 1.61, 0.91], ["F", 0.84, -1.58, -0.84], ["F", -0.81, -1.52, 0.97], ["Ca", -2.77, -2.82, 0.05], ["Ca", -2.75, 2.86, 0.03], ["Ca", 0.02, -2.85, -2.79], ["Ca", 0.05, -2.84, 2.82], ["Ca", 2.8, 2.86, -0.01], ["Ca", 2.84, -2.84, -0.04], ["Ca", -2.8, 0.01, -2.9], ["Ca", -2.89, 0.04, 2.82]], "+3, not settled": [["F", -1.54, -0.76, 1.0], ["F", 1.53, -0.76, -1.0], ["F", 1.45, 0.76, 1.12], ["F", -1.45, 0.77, -1.12], ["F", 0.73, -1.53, 1.07], ["F", -0.73, -1.53, -1.07], ["F", 0.81, 1.52, -1.02], ["F", -0.81, 1.52, 1.02], ["Ca", -2.72, -2.79, 0.02], ["Ca", 2.72, -2.79, -0.02], ["Ca", 2.75, 2.76, -0.03], ["Ca", -2.76, 2.76, 0.03], ["Ca", 0.01, 2.82, 2.79], ["Ca", -0.01, 2.82, -2.79], ["Ca", 2.87, -0.05, -2.77], ["Ca", -2.87, -0.05, 2.77]], "+2, not settled": [["F", 1.21, 1.21, 1.21], ["F", 1.2, -1.22, 1.21], ["F", 1.21, -1.21, -1.21], ["F", 1.21, 1.21, -1.21], ["F", -1.21, 1.21, -1.21], ["F", -1.22, -1.21, 1.21], ["F", -1.21, 1.22, 1.21], ["F", -1.21, -1.22, -1.21], ["Ca", 2.73, 0.0, 2.76], ["Ca", 2.74, 2.75, -0.01], ["Ca", 0.01, 2.75, 2.74], ["Ca", 2.76, 0.0, -2.74], ["Ca", 2.74, -2.76, -0.01], ["Ca", -0.02, 2.76, -2.74], ["Ca", -2.74, 2.76, 0.01], ["Ca", 0.02, -2.76, 2.74]], "+1, not settled": [["F", -1.28, 1.11, 1.27], ["F", 1.28, -1.11, -1.27], ["F", 1.13, -1.27, 1.26], ["F", 1.27, 1.28, 1.12], ["F", -1.13, 1.27, -1.27], ["F", -1.26, -1.28, -1.13], ["F", -1.52, -1.54, 1.51], ["F", 1.52, 1.54, -1.51], ["Ca", -2.73, 2.72, 0.01], ["Ca", 2.72, -0.01, 2.73], ["Ca", 2.73, -2.72, -0.01], ["Ca", -2.72, 0.01, -2.74], ["Ca", 0.0, 2.73, 2.73], ["Ca", 0.0, -2.74, -2.74], ["Ca", -0.03, -2.76, 2.73], ["Ca", -2.75, -0.05, 2.74]], "0, not settled": [["F", -1.23, 1.21, -1.33], ["F", 1.23, -1.22, 1.33], ["F", -1.24, 1.22, 1.33], ["F", 1.23, -1.22, -1.33], ["F", 1.51, 1.53, -1.5], ["F", -1.52, -1.53, 1.49], ["F", 1.51, 1.53, 1.5], ["F", -1.51, -1.54, -1.5], ["Ca", -2.72, 2.69, 0.0], ["Ca", 2.71, -2.7, 0.0], ["Ca", 0.02, 2.72, -2.74], ["Ca", -0.02, -2.73, 2.73], ["Ca", 2.72, 0.03, 2.74], ["Ca", 2.73, 0.04, -2.74], ["Ca", -2.73, -0.04, 2.73], ["Ca", -2.72, -0.04, -2.74]], "-1, not settled": [["F", -0.32, -1.47, -1.47], ["F", -0.32, 1.47, -1.47], ["F", -0.3, -1.48, 1.47], ["F", -0.3, 1.48, 1.47], ["Ca", -1.74, 0.0, 2.72], ["Ca", -1.77, 0.0, -2.71], ["Ca", -1.76, 2.74, 0.0], ["Ca", -1.76, -2.74, 0.0], ["F", 2.48, 1.48, 1.51], ["F", 2.48, -1.48, 1.51], ["F", 2.49, -1.48, -1.51], ["F", 2.49, 1.48, -1.51], ["F", -3.1, 1.41, 1.42], ["F", -3.1, -1.41, 1.42], ["F", -3.12, -1.42, -1.39], ["F", -3.12, 1.42, -1.39]], "-3, not settled": [["F", 1.84, -1.47, 0.98], ["F", 1.85, 1.46, 0.99], ["F", -1.15, -1.52, -2.02], ["F", -1.17, 1.54, -2.03], ["F", 1.71, 1.43, -1.85], ["F", 1.73, -1.45, -1.85], ["Ca", -2.39, 0.01, 2.27], ["Ca", 0.17, 2.62, 2.25], ["Ca", 0.19, -2.63, 2.27], ["Ca", -2.37, 2.59, -0.33], ["Ca", -2.37, -2.62, -0.35], ["F", -2.06, -2.28, 1.91], ["F", -2.12, 2.34, 1.97], ["Ca", 3.04, 0.0, 2.26], ["Ca", -2.37, 0.0, -3.15], ["Ca", 3.05, 2.7, -0.45]]}}}, "notes": {"on all the methods": ["Charges from +4 to −4 were calculated, in a supercell of 60 atoms whose images lie 10.2 Å apart. There, at one mean-value k-point, away from Γ, VASP relaxed 49 defect structures with PBEsol, and then, with r²SCAN, the best at each charge that the defect held. A relaxation stops, often at its first step in the second functional, once it is predicted to gain under 4 meV more in the first or 8 meV in the second (16 after its first step), and that gain is counted. One that runs out of steps may have up to 50 meV left. The size correction (after Kumagai and Oba) uses a static permittivity of 7.2.", "Only the nearest neighbours are listed, so longer bonds may be left out.", "Every value leaves out spin–orbit coupling, which in r²SCAN hardly changes the host's gap.", "The host was relaxed with its symmetry kept. On a coarser k-mesh that both codes took, VASP's gap with the supercell's PAW files differs from our DFT code's in HSE06 by −0.006 eV (−0.1%), and in DD-RSH-CAM by −0.030 eV (−0.2%).", "DD-RSH-CAM's share of exact exchange comes from the electronic permittivity in r²SCAN, and wasn't made self-consistent. Fitted to the screening in the random-phase approximation on r²SCAN's bands, its inverse range is 1.51 Å⁻¹.", "The search can miss a lower structure. In the quickest 59 settled defects of a random sample, twelve further random starting structures at each charge that they held lowered the least energy at some Fermi level by over 0.1 eV in 8, in r²SCAN's first supercell, and by up to 1.3 eV (26% of that gap). This record's search had no such random structures.", "To scale any error here, 0.1 eV is 1.1% of this crystal's gap in HSE06. The tests and other runs of ours that the methods' notes cite mostly used earlier builds of the programs."], "on r²SCAN": ["The band edges are HSE06's, by our DFT code, 9.4 eV apart, with the top placed by VASP. Aligned by the mean electrostatic potential, HSE06's valence-band top lies 1.04 eV below r²SCAN's, and its conduction-band bottom 0.37 eV above r²SCAN's, whose gap is 8.04 eV with the supercell's settings. Unless it is said below, a deep level stays put while those edges move, so its depth changes by that edge's shift.", "The defect's levels aren't settled, since at a charge of −2 a run didn't finish or didn't settle.", "The study goes on without counting those runs of the defect, so none of the numbers below is settled. It takes more than one electron at once (negative U), and there the charge −2 lies 0.17 eV higher.", "At a charge of +4, it has 8 F at 1.90 to 1.97 Å, where Ca had 8 F at 2.35 Å, and 7 F atoms have moved 0.7 to 0.9 Å off their sites. At a charge of +3, with one unpaired electron and 94% of the atoms' spin on one Mo, it has 8 F at 1.99 Å, where Ca had 8 F at 2.35 Å, and 8 F atoms have moved 0.6 to 0.8 Å off their sites. At a charge of +2, with two unpaired electrons and 95% of the atoms' spin on one Mo, it has 8 F at 2.10 Å, where Ca had 8 F at 2.35 Å. At a charge of +1, with three unpaired electrons and 94% of the atoms' spin on one Mo, it has 6 F at 2.12 Å, where Ca had 8 F at 2.35 Å (of which 2 F are now 2.64 Å away). At a charge of 0, with four unpaired electrons and 95% of the atoms' spin on one Mo, it has 8 F at 2.18 to 2.63 Å, where Ca had 8 F at 2.35 Å.", "Where the energy is below zero, the defect would form until it had moved the Fermi level.", "At a charge of +2 the defect can capture an electron from the conduction-band bottom, which frees 4.79 eV. Its luminescence isn't settled, since its levels aren't, so these numbers are only for information. The atoms then move, by 4.0 amu^½ Å in mass-weighted distance, and give 2.50 eV to phonons, so the emission peaks at 2.29 eV. Of that relaxation, 0.66 eV is the correction for the cell's size, mostly for the ions' polarisation beyond it. The motion and its forces are only those within the cell. By the forces that set off that motion, the phonons' mean energy is 52 meV, and so the Huang–Rhys factor is 48. That makes the band 0.85 eV wide at half its height in the cold, and 0.97 eV at 300 K. The two states' parabolas cross 0.52 eV up, which is the classical barrier to capture without light. Any error in HSE06's gap passes into these energies.", "At a charge of +4 and −2 at least one starting structure didn't settle, or moved atoms too far out for this cell, and is left out. Where Mo has a partly filled d or f shell, its levels are less sure, since r²SCAN misplaces such a shell.", "The chemical potentials rest on energies at 0 K in r²SCAN, by our DFT code, of the elements, the host and any competing phases, each relaxed within its symmetry and searched for lower magnetic states in small cells. Those phases were picked from lists of known and predicted crystals by earlier calculations and learned potentials' estimates, so one may have been missed. Unmeasured cells that seem to be only the host with a little of the guest weren't counted."], "on HSE06": ["The defect's levels aren't settled, since at a charge of −2 a run didn't finish or didn't settle. The study goes on without counting those runs of the defect, so none of the numbers below is settled.", "Our DFT code then relaxed the perfect cell and nine of the defect's structures in HSE06, on the same lattice. The perfect cell's atoms hardly moved. The valence-band top is the perfect cell's highest level, moved by HSE06's step from its k-point to the true top, and the gap of 9.4 eV is HSE06's by our DFT code.", "At each structure's end our DFT code searched for a lower electronic state, with the net spin free. The atoms were held in that search, so it can miss a state that is lower only once they have moved. For the states that count it found none more than 0.03 eV lower.", "It takes more than one electron at once, but there the charge −2 lies 0.09 eV higher, so near that a negative U isn't shown.", "At a charge of +4, it has 8 F at 1.88 to 1.96 Å, where Ca had 8 F at 2.35 Å, and 7 F atoms have moved 0.7 to 0.9 Å off their sites. At a charge of +3, with one unpaired electron and 84% of the atoms' spin on one Mo, it has 8 F at 1.98 Å, where Ca had 8 F at 2.35 Å, and 8 F atoms have moved 0.6 to 0.8 Å off their sites. At a charge of +2, with two unpaired electrons and 86% of the atoms' spin on one Mo, it has 8 F at 2.08 Å, where Ca had 8 F at 2.35 Å. At a charge of +1, with three unpaired electrons and 86% of the atoms' spin on one Mo, it has 6 F at 2.10 Å, where Ca had 8 F at 2.35 Å (of which 2 F are now 2.64 Å away). At a charge of 0, with four unpaired electrons and 87% of the atoms' spin on one Mo, it has 8 F at 2.17 to 2.62 Å, where Ca had 8 F at 2.35 Å.", "The defect's own relaxation in HSE06 gained 0.06 eV at +4, 0.05 eV at +3, 0.04 eV at +2, 0.03 eV at +1, 0.01 eV at 0, 0.02 eV at −1, 0.03 eV at −2, 0.03 eV at −3 and 0.03 eV at −4.", "At a charge of +2 the defect can capture an electron from the conduction-band bottom, which frees 4.77 eV. Its luminescence isn't settled, since its levels aren't, so these numbers are only for information. The atoms then move, by 4.3 amu^½ Å in mass-weighted distance, and give 2.94 eV to phonons, so the emission peaks at 1.83 eV. Of that relaxation, 0.64 eV is the correction for the cell's size, mostly for the ions' polarisation beyond it. The motion and its forces are only those within the cell. By the forces that set off that motion, the phonons' mean energy is 54 meV, and so the Huang–Rhys factor is 54. That makes the band 0.94 eV wide at half its height in the cold, and 1.06 eV at 300 K. The two states' parabolas cross 0.28 eV up, which is the classical barrier to capture without light. Any error in HSE06's gap passes into these energies.", "At a charge of +4 and −2 at least one starting structure didn't settle, or moved atoms too far out for this cell, and is left out. Where Mo has a partly filled d or f shell, its levels are less sure, since its starting structures and spins come from semilocal functionals, and a hybrid too can misplace such a shell."], "on DD-RSH-CAM": ["The defect's levels aren't settled, since at a charge of −2 a run didn't finish or didn't settle. The study goes on without counting those runs of the defect, so none of the numbers below is settled.", "Our DFT code then relaxed the perfect cell and nine of the defect's structures in DD-RSH-CAM, on the same lattice. The perfect cell's atoms hardly moved. The valence-band top is the perfect cell's highest level, moved by DD-RSH-CAM's step from its k-point to the true top, and the gap of 13.3 eV is DD-RSH-CAM's by our DFT code. DD-RSH-CAM's share of exact exchange falls from 100% at short range to 46% at long range, which is the inverse of the crystal's electronic permittivity, and is half way between at 0.3 Å.", "At each structure's end our DFT code searched for a lower electronic state, with the net spin free. The atoms were held in that search, so it can miss a state that is lower only once they have moved. For the states that count it found none more than 0.03 eV lower.", "That puts (+4/+3) 8.20 eV, (+3/+2) 7.03 eV, (+2/+1) 4.79 eV, (+1/0) 3.00 eV, (0/−1) 1.12 eV and (−1/−3) 0.76 eV below HSE06's conduction-band bottom.", "At a charge of +4, it has 8 F at 1.85 to 1.93 Å, where Ca had 8 F at 2.35 Å, and 8 F atoms have moved 0.7 to 0.9 Å off their sites. At a charge of +3, with one unpaired electron and 86% of the atoms' spin on one Mo, it has 8 F at 1.95 Å, where Ca had 8 F at 2.35 Å, and 8 F atoms have moved 0.7 to 0.8 Å off their sites. At a charge of +2, with two unpaired electrons and 88% of the atoms' spin on one Mo, it has 8 F at 2.06 Å, where Ca had 8 F at 2.35 Å. At a charge of +1, with three unpaired electrons and 87% of the atoms' spin on one Mo, it has 6 F at 2.08 Å, where Ca had 8 F at 2.35 Å (of which 2 F are now 2.67 Å away). At a charge of 0, with four unpaired electrons and 88% of the atoms' spin on one Mo, it has 8 F at 2.16 to 2.62 Å, where Ca had 8 F at 2.35 Å.", "The defect's own relaxation in DD-RSH-CAM gained 0.37 eV at +4, 0.23 eV at +3, 0.16 eV at +2, 0.08 eV at +1, 0.01 eV at 0, 0.04 eV at −1, 0.06 eV at −2, 0.11 eV at −3 and 0.14 eV at −4.", "Its luminescence isn't settled, since its levels aren't, so these numbers are only for information. The atoms then move, by 4.6 amu^½ Å in mass-weighted distance, and give 2.83 eV to phonons, so the emission peaks at 4.25 eV. Of that relaxation, 0.80 eV is the correction for the cell's size, mostly for the ions' polarisation beyond it. The motion and its forces are only those within the cell. By the forces that set off that motion, the phonons' mean energy is 43 meV, and so the Huang–Rhys factor is 65. That makes the band 0.83 eV wide at half its height in the cold, and 1.00 eV at 300 K. The two states' parabolas cross 1.6 eV up, which is the classical barrier to capture without light. Any error in DD-RSH-CAM's gap passes into these energies.", "At a charge of +4 and −2 at least one starting structure didn't settle, or moved atoms too far out for this cell, and is left out. Where Mo has a partly filled d or f shell, its levels are less sure, since its starting structures and spins come from semilocal functionals, and a hybrid too can misplace such a shell. That near the conduction-band bottom, and at so high a charge, (−3/−4) may not lie in the gap at all, given the error of the correction for the cell's size. The search stops at a charge of −4, though the defect may have room for more electrons. So a level may be missing where the Fermi level is high."]}, "run_times": ["HSE06 single point, with a search for lower states, in our DFT code, 2 runs (60 atoms): 194 to 5,198 s each on 8 vCPUs (AMD EPYC, Intel Xeon).", "HSE06 relaxation, with a search for lower states, in our DFT code, 11 runs (60 atoms): 82 to 1,874 s each on 8 vCPUs (AMD EPYC, Intel Xeon).", "HSE06 band edges of the host in our DFT code (3 atoms): 7 s on 16 vCPUs (AMD EPYC).", "DD-RSH-CAM single point, with a search for lower states, in our DFT code, 2 runs (60 atoms): 270 to 496 s each on 8 vCPUs (AMD EPYC, Intel Xeon).", "DD-RSH-CAM relaxation, with a search for lower states, in our DFT code, 10 runs (60 atoms): 139 to 2,927 s each on 8 vCPUs (AMD EPYC, Intel Xeon).", "DD-RSH-CAM band edges of the host in our DFT code (3 atoms): 8 s on 16 vCPUs (AMD EPYC)."]}